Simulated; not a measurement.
{"formula": "Ca3Al2Ge3O12", "space_group": "Ia-3d", "property": "elastic stiffness", "method": {"name": "r²SCAN, from the stresses under strains of about 1% with the atoms relaxed, at 0 K", "program": "dft", "known_error": "In our tests of r²SCAN on semiconductors and insulators without moments, the bulk modulus was typically 6% from the measured one (167 crystals), and the shear modulus 4%, mostly too high (57)."}, "notes": ["The constants are the independent ones, in Voigt's notation.", "The first three moduli are a polycrystal's, as Hill's means of Reuss's and Voigt's bounds, and they give the sound speeds and the Debye temperature. The hydrostatic bulk modulus is a single crystal's, in the limit of zero pressure. The minimum conductivity is Cahill's estimate of what vibrations alone would carry in the same solid fully disordered, at high temperature, and isn't the crystal's.", "An elastically stable crystal can still have unstable vibrations.", "The remaining notes are on the crystal's structure and ground state.", "The gap in r²SCAN is typically 20 to 30% too narrow, by our tests."], "structure": {"cell": {"a": 12.116}, "sites": [["Ca", "24c", 0.125, 0, 0.25], ["Al", "16a", 0, 0, 0], ["Ge", "24d", 0.375, 0, 0.25], ["O", "96h", 0.0331, 0.0477, 0.6476]], "relaxed_in": "r²SCAN", "starting_structure": "a calculated one from the Materials Project"}, "values": {"bulk_modulus_GPa": 155, "shear_modulus_GPa": 93.9, "young_modulus_GPa": 234, "poisson_ratio": 0.25, "elastically_stable": true, "elastic_constants_GPa": {"C11": 281, "C12": 91.4, "C44": 93.3}, "density_g_per_cm3": 4.36, "hydrostatic_bulk_modulus_GPa": 155, "bulk_modulus_bounds_GPa": [155, 155], "shear_modulus_bounds_GPa": [93.9, 93.9], "universal_anisotropy_index": 0.0, "bulk_over_shear_modulus": 1.65, "young_moduli_along_x_y_z_GPa": [236, 236, 236], "linear_compressibilities_along_x_y_z_per_TPa": [2.16, 2.16, 2.16], "longitudinal_sound_speed_km_per_s": 8.01, "transverse_sound_speed_km_per_s": 4.64, "mean_sound_speed_km_per_s": 5.15, "debye_temperature_K": 687, "minimum_lattice_thermal_conductivity_W_per_m_K": 1.9}, "measured": ["Measured: density 4.37 g/cm³ (garnet, powder, buoyancy in n-octane)."], "ground_state": {"method": "r²SCAN", "program": "dft", "energy_above_hull_meV_per_atom": 0, "magnetic_order": "none"}, "run_times": {"this_property": ["r²SCAN relaxation in a fixed cell for the elastic constants, 2 runs (80 atoms, 3×3×3 k-mesh, 5 steps): 2.0 to 8.2 min each on 4 vCPUs."]}}